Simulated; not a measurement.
{"formula": "LiBa2AlSi2", "space_group": "Ibam", "property": "Bader charges", "method": {"name": "r²SCAN, with Bader's analysis of the density", "program": "our DFT code", "known_error": "In our tests on over 100 crystals, our DFT code's and VASP's mean charges of an element differed by 0.01 e in the median, and by about 0.3 e at most, in perchlorates, where our DFT code's match a calculation with all the electrons."}, "notes": ["A Bader charge is not an oxidation state: in a salt it's usually smaller, and in an alloy it also counts how the atoms share the space.", "Our own script averages the atoms' charges, and gives any maximum of the density on a bond between two like atoms of a non-metal or metalloid to those atoms.", "Electrons between the atoms, as in an electride, count as an atom's unless the density has a maximum there."], "values": {"mean_charges_e": {"Li": 0.85, "Ba": 1.14, "Al": 1.45, "Si": -2.3}, "mean_basin_volumes_Å3": {"Li": 3.8, "Ba": 30.8, "Al": 10.6, "Si": 41.8}}, "structure": {"cell": {"a": 6.514, "b": 15.207, "c": 6.445}, "sites": [["Li", "4a", 0, 0, 0.25], ["Ba", "8j", 0.2391, 0.1616, 0], ["Al", "4b", 0.5, 0, 0.25], ["Si", "8j", 0.2288, 0.4062, 0]], "relaxed_in": "r²SCAN", "starting_structure": "a calculated one from the Alexandria database"}, "ground_state": {"method": "r²SCAN", "program": "our DFT code", "energy_above_hull_meV_per_atom": 0, "magnetic_order": "none"}, "run_times": {"this_property": ["Our DFT code, r²SCAN single point with Bader charges (12 atoms, 288 k-points): 11 s on 16 vCPUs (Intel Xeon)."]}}